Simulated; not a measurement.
{"material": "amorphous SiO₂/largely crystalline HfO₂ with an oxide layer of 75% Sm and 25% Ga", "family": "dipole layers between amorphous silica and largely crystalline hafnia", "design": {"dopant": "Sm", "codopant": "Ga", "share": 25}, "added_cations_1e14_per_cm2": {"Ga": 1.81, "Sm": 5.44}, "method": "Learned potentials made this structure. NEP89 quenched the two films, and PET-MAD relaxed them, and then, with every mass set to 25 u, melted the middle of the stack at 5000 K, held it at 3200 K for 4.5 ps, cooled it to 1400 K in 9 ps and then to 100 K, and relaxed it. r²SCAN in our DFT code at 500 eV (PAW, Γ point, dipole correction) then relaxed it for up to 12 steps, towards 0.12 eV/Å. Atoms tagged 0 stayed where the potentials put them, and those tagged 2 moved as one body. The undoped stacks' and crystalline oxides' values were calculated beforehand in our DFT code, with the same PAW files. A threshold shift is the vacuum step of a blank, which is the same stack with a layer of HfO₂, less this stack's. The learned potential is poor for open 4f shells, so it melted Y in place of Sm, and only the DFT relaxation tells the two apart. There Sm is trivalent, with its 4f electrons held in the core, so their levels are left out of the gap.", "check_against_measurements": "This method missed its check: for six elements, differences between mean shifts were 0.32 V off, where 0.25 was allowed and predicting no change gives 0.44. That supports a large change's direction, and not its size. The other quantities are unchecked. No measured shift was compared for Ga. No measured shift was compared for Sm.", "limits": "There is no silicon channel, gate metal or fixed charge, and the layer was put at the interface by hand. The potentials have no explicit long-range electrostatics. PET-MAD's energies favour large dipoles more than r²SCAN's do, so it probably exaggerates differences between layers. The slab's free faces can set its gap. The melt's height is fixed by an assumed volume for each oxide, which the added thickness mostly repeats.", "note": "This is one small glass. Its step scatters from glass to glass by 0.6 to 1.2 V, depending on the layer, so only the mean of many is a prediction. A state's shares are as our DFT code divides it among the atoms, and another division would give other shares.", "caution": "Some of these results are doubtful; see the notes after them.", "zero_of_the_shifts": "The blank only adds HfO₂ to HfO₂, which should shift nothing, yet its vacuum step lies 0.26 ± 0.05 V from that of the stack with no layer, for an unknown cause. So the zero of these shifts is unsure by about that much, and those from the blank were mostly more negative than the measured ones.", "threshold_shift_of_all_cells_V": {"mean": -0.354, "standard_error": 0.072, "cells": 126, "mean_from_the_stack_with_no_layer": -0.102}, "r2SCAN": {"vacuum_step_hafnia_less_silica_eV": -0.959, "slab_gap_eV": 4.266, "highest_filled_state_shares": {"Si": 0.0, "O": 0.95, "Hf": 0.03, "Sm": 0.02, "Ga": 0.0}, "lowest_empty_state_shares": {"Si": 0.02, "O": 0.51, "Hf": 0.12, "Sm": 0.16, "Ga": 0.19}, "threshold_shift_V": -0.521, "largest_force_left_eV_per_angstrom": 2.485, "dopants": {"Ga": {"effective_coordination_number": 4.41, "oxygen_bond_angstrom": 1.892, "share_of_its_oxygens_on_Si": 0.25, "share_of_its_oxygens_on_Hf": 0.75}, "Sm": {"effective_coordination_number": 4.68, "oxygen_bond_angstrom": 2.287, "share_of_its_oxygens_on_Si": 0.4, "share_of_its_oxygens_on_Hf": 0.6}}, "Si_O_Si_bridges": 43, "oxygens_on_one_Si": 10, "O_O_bonds": 0}, "structure_from_the_learned_potentials": {"cell_angstrom": [10.5, 10.5, 29.0], "elements": "Si O Si O O O O O O Si O O Si O O O Si O O O Si O O O Si O O O O O Si O Si Si Si Si Si Si O O O O O Si Si O O O Si O O Si O Si Si O O Si O Si O O O O Si O O O O O Si O O Hf O O O O O O O O Hf Hf O Hf O O Hf O O O O O O O O O Hf Hf Hf Hf Hf Hf Hf O Hf O O O O O Hf Hf Hf Hf O O O Hf O O O Hf O O O Hf O O O O O Hf Hf O O O O Hf O Hf O O O O O O O Sm Ga O Sm Sm O O O Sm Sm O Ga O Sm O", "tags": "00101001100001000111111100000101000011100011011011010110011001000110111021122122111211212121211222121211122111121121221122221122221212211212122111111111111111111111", "positions_angstrom": [[4.132, 8.754, 5.8], [2.688, 8.373, 5.098], [6.925, 9.86, 11.735], [7.721, 10.191, 6.161], [5.866, 1.18, 16.624], [3.812, 10.216, 6.408], [1.936, 1.716, 5.918], [4.798, 1.952, 10.068], [3.88, 8.526, 12.128], [5.612, 3.394, 6.512], [0.353, 2.418, 8.008], [10.269, 0.332, 6.514], [8.254, 7.881, 8.335], [9.53, 2.555, 10.194], [8.756, 3.938, 7.77], [3.432, 5.638, 8.218], [9.342, 2.672, 8.601], [2.326, 2.096, 10.755], [1.015, 4.772, 11.979], [7.139, 3.057, 10.272], [3.386, 7.31, 13.053], [5.143, 4.489, 10.757], [8.486, 2.748, 12.514], [1.377, 6.487, 9.914], [0.407, 1.832, 6.47], [3.043, 1.366, 8.187], [9.001, 9.326, 8.318], [4.945, 4.82, 6.088], [0.233, 7.231, 5.419], [1.797, 7.017, 12.58], [9.237, 6.753, 5.858], [3.666, 7.77, 9.633], [8.638, 3.799, 6.143], [2.546, 6.866, 8.843], [3.883, 5.871, 6.663], [1.753, 7.31, 5.945], [0.872, 6.271, 11.429], [7.733, 3.452, 13.745], [3.375, 10.257, 10.204], [9.83, 2.774, 5.642], [2.514, 5.866, 5.768], [5.71, 3.415, 8.116], [9.726, 6.842, 15.464], [9.931, 8.225, 16.269], [7.04, 8.724, 5.942], [6.306, 4.167, 13.217], [9.334, 9.653, 15.518], [8.46, 1.379, 8.123], [5.654, 3.265, 9.733], [7.776, 0.602, 11.077], [4.424, 7.41, 6.688], [8.24, 7.179, 11.355], [5.634, 8.903, 5.138], [5.735, 5.249, 12.112], [8.216, 2.15, 11.055], [9.16, 6.843, 7.481], [8.917, 5.226, 5.43], [3.311, 1.313, 9.784], [9.782, 6.671, 11.704], [3.354, 1.25, 6.619], [6.888, 8.104, 7.463], [6.262, 8.85, 16.263], [7.098, 3.296, 5.846], [4.581, 2.198, 6.107], [8.854, 0.055, 7.273], [9.053, 8.267, 17.659], [7.233, 2.325, 14.771], [1.863, 7.658, 7.565], [7.027, 6.205, 11.862], [4.368, 5.979, 12.691], [4.211, 8.959, 10.609], [8.114, 7.74, 5.195], [9.124, 1.544, 23.848], [6.625, 1.607, 18.472], [8.42, 5.032, 20.305], [6.316, 1.542, 23.898], [9.125, 5.047, 23.846], [10.227, 5.838, 18.307], [1.386, 3.293, 22.086], [3.881, 8.543, 23.849], [5.142, 1.717, 19.901], [8.16, 3.181, 18.081], [1.629, 5.021, 18.04], [10.42, 10.291, 23.475], [5.824, 10.065, 18.914], [4.052, 3.436, 19.619], [3.876, 1.549, 23.844], [7.931, 8.592, 20.124], [7.753, 1.544, 22.375], [2.7, 2.912, 17.761], [3.917, 6.792, 21.889], [0.045, 8.454, 19.935], [9.131, 8.545, 23.848], [2.143, 7.026, 18.456], [5.486, 3.347, 18.077], [3.873, 5.047, 23.85], [6.314, 5.042, 23.899], [3.91, 3.3, 21.889], [5.801, 5.426, 18.088], [5.17, 6.794, 23.475], [6.892, 8.55, 18.057], [2.504, 5.045, 22.373], [9.214, 3.207, 19.796], [9.149, 6.869, 19.642], [3.704, 6.686, 19.75], [6.636, 3.294, 22.085], [10.422, 6.794, 23.47], [2.812, 10.132, 18.206], [3.756, 5.258, 17.96], [7.908, 1.516, 20.217], [3.018, 8.608, 20.277], [9.162, 3.292, 21.891], [1.968, 2.543, 15.604], [1.331, 1.625, 18.689], [7.752, 5.044, 22.374], [4.072, 10.412, 19.795], [9.164, 10.292, 21.891], [1.066, 5.044, 23.896], [8.221, 0.235, 17.924], [9.318, 10.216, 19.79], [1.065, 1.543, 23.902], [6.322, 8.545, 23.9], [6.639, 10.293, 22.083], [5.165, 3.294, 23.473], [6.53, 4.968, 16.272], [0.313, 1.843, 16.736], [6.64, 6.795, 22.088], [5.172, 10.292, 23.473], [1.389, 10.294, 22.086], [3.915, 10.29, 21.892], [2.565, 4.946, 20.198], [9.165, 6.795, 21.888], [10.391, 1.445, 20.114], [2.508, 8.545, 22.375], [2.502, 1.544, 22.376], [2.706, 1.56, 20.197], [5.218, 5.066, 20.049], [1.392, 6.796, 22.081], [0.534, 3.519, 18.974], [10.416, 3.292, 23.475], [1.11, 4.621, 16.139], [7.757, 8.544, 22.376], [1.072, 8.542, 23.898], [5.214, 7.414, 18.59], [8.02, 8.647, 11.964], [2.602, 0.693, 15.355], [5.814, 9.305, 10.639], [1.009, 8.557, 16.599], [3.341, 7.713, 14.578], [8.695, 5.06, 16.741], [1.411, 8.714, 18.647], [0.999, 3.042, 13.944], [7.045, 0.005, 15.154], [2.537, 3.276, 12.465], [3.582, 3.253, 14.543], [6.353, 10.273, 13.16], [0.301, 10.328, 18.322], [0.281, 5.181, 14.18], [5.394, 3.145, 15.758], [8.06, 7.226, 9.764], [9.776, 0.38, 16.836], [8.767, 4.462, 14.477], [3.088, 9.307, 16.037], [7.564, 6.454, 18.267]]}, "structure_after_r2SCAN": {"cell_angstrom": [10.5, 10.5, 29.0], "elements": "Si O Si O O O O O O Si O O Si O O O Si O O O Si O O O Si O O O O O Si O Si Si Si Si Si Si O O O O O Si Si O O O Si O O Si O Si Si O O Si O Si O O O O Si O O O O O Si O O Hf O O O O O O O O Hf Hf O Hf O O Hf O O O O O O O O O Hf Hf Hf Hf Hf Hf Hf O Hf O O O O O Hf Hf Hf Hf O O O Hf O O O Hf O O O Hf O O O O O Hf Hf O O O O Hf O Hf O O O O O O O Sm Ga O Sm Sm O O O Sm Sm O Ga O Sm O", "tags": "00101001100001000111111100000101000011100011011011010110011001000110111021122122111211212121211222121211122111121121221122221122221212211212122111111111111111111111", "positions_angstrom": [[4.132, 8.754, 5.8], [2.688, 8.373, 5.098], [7.01, 9.635, 11.65], [7.721, 10.191, 6.161], [5.117, 0.918, 16.501], [3.812, 10.216, 6.408], [1.936, 1.716, 5.918], [3.935, 2.796, 10.214], [3.725, 8.745, 12.044], [5.612, 3.394, 6.512], [0.353, 2.418, 8.008], [10.269, 0.332, 6.514], [8.254, 7.881, 8.335], [9.235, 2.656, 10.207], [8.756, 3.938, 7.77], [3.432, 5.638, 8.218], [9.342, 2.672, 8.601], [1.748, 1.31, 10.695], [0.919, 4.598, 11.934], [6.614, 2.505, 10.331], [3.389, 7.426, 12.94], [5.463, 4.94, 10.459], [8.107, 2.502, 12.483], [1.392, 6.295, 9.835], [0.407, 1.832, 6.47], [3.043, 1.366, 8.187], [9.001, 9.326, 8.318], [4.945, 4.82, 6.088], [0.233, 7.231, 5.419], [1.906, 6.898, 12.401], [9.237, 6.753, 5.858], [3.568, 7.881, 9.606], [8.638, 3.799, 6.143], [2.546, 6.866, 8.843], [3.883, 5.871, 6.663], [1.753, 7.31, 5.945], [0.954, 6.113, 11.376], [7.25, 3.232, 13.635], [4.087, 10.5, 10.072], [9.83, 2.774, 5.642], [2.514, 5.866, 5.768], [5.71, 3.415, 8.116], [9.071, 6.648, 15.291], [9.262, 7.99, 16.158], [7.04, 8.724, 5.942], [5.96, 4.064, 12.998], [8.74, 9.445, 15.419], [8.46, 1.379, 8.123], [5.41, 3.45, 9.717], [7.872, 0.331, 10.931], [4.424, 7.41, 6.688], [8.359, 7.106, 11.359], [5.634, 8.903, 5.138], [5.789, 5.39, 12.011], [7.963, 1.942, 10.988], [9.16, 6.843, 7.481], [8.917, 5.226, 5.43], [3.119, 1.336, 9.791], [9.888, 6.587, 11.665], [3.354, 1.25, 6.619], [6.888, 8.104, 7.463], [5.519, 8.685, 16.202], [7.098, 3.296, 5.846], [4.581, 2.198, 6.107], [8.854, 0.055, 7.273], [8.262, 7.964, 17.463], [6.595, 2.143, 14.618], [1.863, 7.658, 7.565], [7.28, 6.084, 12.012], [4.561, 6.291, 12.575], [4.329, 8.973, 10.558], [8.114, 7.74, 5.195], [8.356, 1.301, 23.807], [5.874, 1.375, 18.39], [7.652, 4.779, 20.262], [5.547, 1.298, 23.857], [8.356, 4.803, 23.805], [9.501, 5.634, 18.31], [0.617, 3.05, 22.046], [3.112, 8.299, 23.808], [4.397, 1.489, 19.824], [7.412, 2.9, 18.023], [0.899, 4.802, 18.056], [9.651, 10.048, 23.434], [5.033, 9.836, 18.793], [3.324, 3.209, 19.568], [3.107, 1.306, 23.803], [7.158, 8.381, 20.037], [6.984, 1.3, 22.334], [1.967, 2.706, 17.79], [3.148, 6.549, 21.848], [-0.737, 8.222, 19.849], [8.362, 8.301, 23.808], [1.372, 6.78, 18.507], [4.759, 3.118, 17.993], [3.104, 4.803, 23.809], [5.546, 4.799, 23.858], [3.142, 3.056, 21.848], [5.055, 5.198, 18.023], [4.401, 6.55, 23.434], [6.16, 8.318, 18.013], [1.735, 4.801, 22.332], [8.432, 2.958, 19.747], [8.384, 6.631, 19.619], [2.983, 6.472, 19.706], [5.867, 3.05, 22.045], [9.654, 6.55, 23.43], [2.054, 9.936, 18.214], [3.019, 5.054, 17.903], [7.136, 1.255, 20.153], [2.326, 8.371, 20.258], [8.393, 3.049, 21.851], [1.29, 2.396, 15.604], [0.587, 1.401, 18.678], [6.984, 4.8, 22.334], [3.314, 10.188, 19.778], [8.396, 10.048, 21.85], [0.297, 4.8, 23.855], [7.496, -0.016, 17.821], [8.554, 9.999, 19.765], [0.296, 1.299, 23.861], [5.553, 8.301, 23.86], [5.87, 10.049, 22.042], [4.396, 3.05, 23.432], [5.821, 4.815, 16.19], [-0.319, 1.551, 16.663], [5.872, 6.551, 22.047], [4.404, 10.048, 23.432], [0.62, 10.05, 22.046], [3.146, 10.047, 21.851], [1.828, 4.7, 20.145], [8.396, 6.551, 21.848], [9.633, 1.22, 20.094], [1.739, 8.301, 22.334], [1.733, 1.3, 22.335], [1.954, 1.318, 20.176], [4.481, 4.842, 19.985], [0.623, 6.552, 22.04], [-0.255, 3.275, 18.91], [9.647, 3.049, 23.434], [0.431, 4.399, 16.135], [6.988, 8.3, 22.335], [0.303, 8.298, 23.857], [4.441, 7.217, 18.468], [8.178, 8.544, 12.048], [2.271, 0.685, 15.406], [5.98, 8.852, 10.616], [0.294, 8.301, 16.598], [3.205, 7.848, 14.451], [8.033, 4.883, 16.652], [0.627, 8.466, 18.49], [0.287, 2.752, 13.92], [6.549, -0.197, 15.069], [1.87, 2.705, 12.398], [2.833, 3.183, 14.441], [6.246, 10.147, 12.944], [-0.447, 10.106, 18.318], [-0.195, 5.028, 14.061], [4.701, 2.955, 15.612], [8.104, 7.219, 9.774], [9.122, 0.105, 16.799], [8.276, 4.187, 14.43], [3.002, 9.3, 16.129], [6.79, 6.24, 18.292]]}, "notes_on_the_results": {"known_limit": "Where our DFT code holds a lanthanide's 4f shell in the core, it uses pslibrary's PAW files with an added f projector. That projector was set by agreement with VASP, so a repeat in VASP isn't wholly independent. "}, "run_times": ["melt and quench of 2 cells with the learned potential PET-MAD, 64 runs (164 atoms): 3,313 to 5,301 s each on 4 vCPUs (AMD EPYC, Intel Xeon).", "r²SCAN relaxation in our DFT code, 128 runs (164 atoms): 157 to 1,051 s each on 16 vCPUs (AMD EPYC, Intel Xeon).", "HSE06 single point in our DFT code, 4 runs (164 atoms): 526 to 1,251 s each on 16 vCPUs (AMD EPYC, Intel Xeon)."]}